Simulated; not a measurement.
{"formula": "RbUO2(NO3)3", "space_group": "R-3c", "property": "elastic stiffness", "method": {"name": "r²SCAN, from the stresses under strains of about 1% with the atoms relaxed, at 0 K", "program": "dft", "known_error": "In our tests of r²SCAN on semiconductors and insulators without moments, the bulk modulus was typically 6% from the measured one (167 crystals), and the shear modulus 4%, mostly too high (57)."}, "notes": ["The constants are the independent ones, in Voigt's notation, with x along a and y in the plane of a and b.", "The first three moduli are a polycrystal's, as Hill's means of Reuss's and Voigt's bounds, and they give the sound speeds and the Debye temperature. The hydrostatic bulk modulus is a single crystal's, in the limit of zero pressure. The minimum conductivity is Cahill's estimate of what vibrations alone would carry in the same solid fully disordered, at high temperature, and isn't the crystal's.", "An elastically stable crystal can still have unstable vibrations.", "The values leave out spin–orbit coupling.", "The remaining notes are on the crystal's structure and ground state.", "Where empty 5f levels set the gap, that in r²SCAN can be far narrower than a hybrid functional's, and we haven't tested it against measurement.", "With spin–orbit coupling a gap in r²SCAN is usually too narrow, so it needn't be nearer the real one than the gap without."], "caution": "Some of these results are doubtful; see the notes after them.", "structure": {"cell": {"a": 9.425, "c": 18.851}, "sites": [["Rb", "6b", 0, 0, 0], ["U", "6a", 0, 0, 0.25], ["N", "18e", 0.3096, 0, 0.25], ["O", "12c", 0, 0, 0.1563], ["O", "18e", 0.4381, 0, 0.25], ["O", "36f", 0.0302, 0.4951, 0.911]], "relaxed_in": "r²SCAN", "starting_structure": "a measured one from the Crystallography Open Database"}, "values": {"bulk_modulus_GPa": 13.1, "shear_modulus_GPa": 3.2, "young_modulus_GPa": 8.9, "poisson_ratio": 0.39, "elastically_stable": true, "elastic_constants_GPa": {"C11": 15.2, "C12": 12.6, "C13": 8.1, "C33": 32.2, "C44": 4.6, "C14": -1.0}, "density_g_per_cm3": 3.72, "hydrostatic_bulk_modulus_GPa": 12.8, "bulk_modulus_bounds_GPa": [12.8, 13.4], "shear_modulus_bounds_GPa": [2.1, 4.4], "universal_anisotropy_index": 5.5, "bulk_over_shear_modulus": 4.06, "young_moduli_along_x_y_z_GPa": [4.0, 4.0, 27.5], "linear_compressibilities_along_x_y_z_per_TPa": [31.5, 31.5, 15.2], "longitudinal_sound_speed_km_per_s": 2.16, "transverse_sound_speed_km_per_s": 0.93, "mean_sound_speed_km_per_s": 1.05, "debye_temperature_K": 127, "minimum_lattice_thermal_conductivity_W_per_m_K": 0.37}, "ground_state": {"method": "r²SCAN", "program": "dft", "energy_above_hull_meV_per_atom": 0, "magnetic_order": "none"}, "notes_on_the_results": {"notes": ["The crystal is so anisotropic that its polycrystal's shear modulus, and what follows from that, is only a rough guide."]}, "run_times": {"this_property": ["r²SCAN relaxation in a fixed cell for the elastic constants, 5 runs (32 atoms, 50 k-points): from 10 s (1 step) to 50 s (8 steps) on 16 vCPUs (AMD EPYC), summing to 2.8 min."]}}